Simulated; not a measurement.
{"formula": "Ba4PtAg", "space_group": "P4/mmm", "property": "plasma frequency and Fermi velocity", "method": {"name": "r²SCAN", "program": "The DFT code and BoltzTraP2 26.3.1", "known_error": "In our tests on 28 metals, its plasma frequencies missed the measured ones by 13% in the median and were mostly too high, most of all in the magnets Fe and FeSn, at 1.7 and 2.6 times the measured."}, "notes": ["BoltzTraP2 interpolated the bands from 1404 irreducible k-points. The sums over the Fermi surface are at 300 K, without spin–orbit coupling. The plasma frequency is Drude's, unscreened. All electrons are taken to have one mean free path λ, which isn't calculated. Correlations that make electrons heavier are left out."], "values": {"plasma_frequency_eV": 2.82, "rms_fermi_velocity_1e5_m_per_s": 4.19, "resistivity_times_mean_free_path_1e-16_ohm_m2": 27.6, "lowest_plasma_frequency_eV": 2.74, "highest_plasma_frequency_eV": 2.96, "resistivity_times_mean_free_path_along_best_axis_1e-16_ohm_m2": 24.3, "resistivity_times_mean_free_path_along_worst_axis_1e-16_ohm_m2": 29.5}, "structure": {"cell": {"a": 5.541, "c": 7.916}, "sites": [["Ba", "4i", 0, 0.5, 0.236], ["Pt", "1a", 0, 0, 0], ["Ag", "1d", 0.5, 0.5, 0.5]], "relaxed_in": "r²SCAN", "starting_structure": "a calculated one from the Alexandria database"}, "ground_state": {"method": "r²SCAN", "program": "dft", "energy_above_hull_meV_per_atom": 71, "magnetic_order": "none"}, "notes_on_the_results": {"notes": ["The plasma frequency is 2.74 eV in the ab plane and 2.96 along c, with a root mean square of 2.82. On their own k-mesh, these sums have 0.70 states per eV and atom at the Fermi level.", "The resistivity times λ is 29.5 × 10⁻¹⁶ Ω m² in the ab plane and 24.3 along c, with a harmonic mean of 27.6."]}, "run_times": {"this_property": ["r²SCAN single point with band energies, 2 runs (6 atoms, 245 k-points): 17 s (bands at 40 k-points) and 22 s (bands at 100 k-points) on 4 vCPUs (Intel Xeon).", "r²SCAN single point with band energies, 7 runs (6 atoms, 245 k-points): from 6 s (bands at 320 k-points) to 42 s (bands at 1,404 k-points) on 16 vCPUs, summing to 2.1 min.", "BoltzTraP2, band interpolation and Boltzmann transport, 5 runs (6 atoms, 6 bands): from 3 s (40 irreducible k-points) to 12 s (1,404 irreducible k-points) on 4 vCPUs (AMD EPYC), summing to 25 s.", "Together these used 38 vCPU-minutes."]}}